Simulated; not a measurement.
{"formula": "Ta5Ru6Pd", "space_group": "Immm", "property": "Mössbauer parameters", "of": {"nucleus": "99Ru"}, "method": {"name": "r²SCAN", "program": "dft", "known_error": "In our tests its isomer shifts missed 11 measured ones by 0.06 mm/s on average, of a range of 1.9."}, "notes": ["The parameters are for atoms at rest. Velocities are for the γ ray of 89.4 keV. The coupling is eQVzz, for the excited level's tabulated quadrupole moment Q of +231 mb (Stone, IAEA, INDC(NDS)-0833, 2021). A site's number counts its element's sites in the structure's order.", "The isomer shift is against Ru metal, from the density at the nucleus by a straight line that is fitted to the measured shifts of 11 sites. Four of those are complex ions, which we calculated in salts of our own choice. We haven't compared this nucleus's calculated couplings with measured ones.", "Spin–orbit coupling is left out, which can move the gradients at and beside Ta. In our tests it moved some heavy elements' by next to nothing, and Bi's in Bi₂Se₃ by over half."], "values": {"sites": {"Ru1": {"isomer_shift_mm_per_s": -0.09, "quadrupole_coupling_mm_per_s": 0.36, "Vzz_1e21_V_per_m2": 4.67, "asymmetry": 0.18, "Vzz_axis": "along c"}, "Ru2": {"isomer_shift_mm_per_s": -0.07, "quadrupole_coupling_mm_per_s": -0.2, "Vzz_1e21_V_per_m2": -2.56, "asymmetry": 0.76, "Vzz_axis": "along its bonds to Pd and Ta"}}, "mean_isomer_shift_mm_per_s": -0.07}, "structure": {"cell": {"a": 4.318, "b": 6.704, "c": 12.855}, "sites": [["Ta", "2a", 0, 0, 0], ["Ta", "4i", 0, 0, 0.3545], ["Ta", "4j", 0.5, 0, 0.177], ["Ru", "4h", 0, 0.2775, 0.5], ["Ru", "8l", 0, 0.2322, 0.1702], ["Pd", "2d", 0.5, 0, 0.5]], "relaxed_in": "r²SCAN", "starting_structure": "a guess, made by putting other elements into a known structure and scaling its cell"}, "ground_state": {"method": "r²SCAN", "program": "dft", "energy_above_hull_meV_per_atom": 30, "magnetic_order": "none"}, "notes_on_the_results": {"notes": ["By Löwdin's projections, Ru1's d orbitals hold 7.39 electrons, and dxy + dx²−y² − (dxz + dyz)/2 − dz² is +0.09, with z along the axis of Vzz; Ru2's d orbitals hold 7.35 electrons, and dxy + dx²−y² − (dxz + dyz)/2 − dz² is −0.04, with z along the axis of Vzz. These counts move charge from anions to cations, so they compare only between sites with like neighbours, and to about 0.03 electron. A positive imbalance makes Vzz more positive, but uneven p orbitals, which aren't counted, often outweigh it."]}, "run_times": {"this_property": ["r²SCAN single point with electric field gradients (12 atoms, 1,080 k-points): 19 s on 16 vCPUs (AMD EPYC).", "r²SCAN single point with electric field gradients (12 atoms, 480 k-points): 29 s on 4 vCPUs (AMD EPYC).", "r²SCAN single point (12 atoms, 480 k-points): 48 s on 4 vCPUs (AMD EPYC).", "Together these used 10 vCPU-minutes."]}}